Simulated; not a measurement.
{"formula": "Bi3InSn2Se8", "space_group": "C2/m", "property": "point defect", "of": {"defect": "Bi vacancy", "site": ["Bi", "2a", 0, 0, 0]}, "method": {"name": "HSE06 supercell at one k-point, with the atoms held where r²SCAN+rVV10 left them after a search in PBEsol, and corrected for its size", "program": "VASP 6.6.1, with our DFT code for the band gap and the permittivities, and pydefect 0.10.1 for the correction", "known_error": "This sort of defect wasn't checked systematically, but donors' levels deeper than 0.1 eV were 0.3 eV from measured ones on average, and anion vacancies' 0.5 eV."}, "notes": ["Charges from +1 to −3 were calculated, in a supercell of 70 atoms whose images lie 12.4 Å apart. There, at one mean-value k-point, away from Γ, VASP relaxed 27 defect structures with PBEsol, and then, with r²SCAN+rVV10, the best at each charge that the defect held. A relaxation stops, often at its first step in the second functional, once it is predicted to gain under 4 meV more in the first or 8 meV in the second, and that gain is counted. One that runs out of steps may have up to 50 meV left. The size correction (after Kumagai and Oba) uses a static permittivity of 26 to 69 by axis. Of two sites it is on the one that is lowest at a charge of −3, by 0.12 eV in PBEsol. Its other charges were started only there, and on another site its levels may differ.", "At a charge of −1 or above, the vacancy's holes can bond the anions around it in many ways. So further starting structures brought those anions together, or moved one towards the empty site. The most promising new structures, if any, were also relaxed in r²SCAN+rVV10, and count where it finds them clearly lower. A still lower one isn't ruled out.", "Only the nearest neighbours are listed, so longer bonds may be left out.", "The remaining notes are on the crystal's structure and ground state.", "Without spin–orbit coupling, the gap in r²SCAN+rVV10 of a compound of Pb, Bi or Po can be far wider than the real one, as it is in PbTe and Bi₂Te₃.", "With spin–orbit coupling a gap in r²SCAN+rVV10 is usually too narrow, so it needn't be nearer the real one than the gap without."], "caution": "Some of these results are doubtful; see the notes after them.", "values": {"host_band_gap_eV": 0.65, "stable_charges": null, "transition_levels": [{"charges": "0/-1", "above_valence_band_eV": null, "below_conduction_band_eV": null}, {"charges": "-1/-3", "above_valence_band_eV": null, "below_conduction_band_eV": null}]}, "structure": {"cell": {"a": 13.636, "b": 4.123, "c": 15.429, "beta": 114.09}, "sites": [["Bi", "2a", 0, 0, 0], ["Bi", "4i", 0.3495, 0, 0.1396], ["In", "2d", 0, 0.5, 0.5], ["Sn", "4i", 0.2819, 0, 0.6428], ["Se", "4i", 0.0028, 0, 0.1918], ["Se", "4i", 0.1184, 0, 0.4648], ["Se", "4i", 0.3354, 0, 0.9365], ["Se", "4i", 0.3397, 0, 0.3209]], "relaxed_in": "r²SCAN+rVV10", "starting_structure": "a calculated one from the Open Quantum Materials Database"}, "ground_state": {"method": "r²SCAN+rVV10", "program": "our DFT code", "energy_above_hull_meV_per_atom": 8, "magnetic_order": "none"}, "notes_on_the_results": {"notes": ["VASP then ran HSE06 on four of the defect's structures and on the perfect cell, with the atoms held. Those are the states that were stable in r²SCAN or might become so, and the hybrid hasn't tested any other charge. The valence-band top is the perfect cell's highest level, moved by r²SCAN's step from its k-point to the true top, and the gap of 0.7 eV is HSE06's by our DFT code. Spin–orbit coupling is left out, and may narrow that gap by up to about 1 eV.", "A carrier that is widely spread in r²SCAN isn't shown to be localised in the hybrid. In so small a cell its exchange with itself and the size correction then make its level too deep, so that isn't settled. In our tests such acceptors came out 0.15 to 0.35 eV deeper than measured.", "As the Fermi level rises through the gap, the defect's charge seems to go from 0 to −1, then −3. (0/−1) is shallow: no deeper state of its hole was found, and a hydrogen-like model with a calculated band mass of 0.56 free-electron masses binds it by under 0.01 eV. (−1/−3) isn't settled, and came out 0.04 eV above the valence-band top and 0.61 eV below the conduction-band bottom. It takes more than one electron at once, but there the charge −2 lies 0.02 eV higher by a hydrogen-like estimate, so near that a negative U isn't shown. No positive state was found to be stable in the gap (though +1 misses by only 0.01 eV).", "Counting from the valence-band top, the study from r²SCAN+rVV10's energies, in the same gap, has (0/−1) shallow, under 0.01 eV from the valence-band top by a hydrogen-like model; (−1/−2) shallow, about 0.012 eV from the valence-band top by a hydrogen-like model; (−2/−3) shallow, about 0.028 eV from the valence-band top by a hydrogen-like model.", "At a charge of −3, its 6 nearest Se (at first 2.91 to 2.94 Å away) move by up to 0.2 Å inwards. At a charge of −1, one Se atom nearby moves 1.0 Å towards the site, and then has 1 Se at 2.38 Å and 1 Bi at 2.85 Å, while one other Se atom moves 1.0 Å towards the site.", "In HSE06 some of the charge is in a band at a charge of −2, so that state is left out.", "The study in r²SCAN has these doubts, which the hybrid hasn't tested. With the Fermi level at the valence-band top, Sn on Bi's site and a distant vacancy of Sn together cost 0.7 eV less, so there this vacancy may turn into such a pair.", "The remaining notes are on the crystal's structure and ground state.", "Spin–orbit coupling takes the ground state's density of states at the Fermi level from 0.00 to 0.03 per eV per atom."]}, "run_times": {"this_property": ["Our DFT code, r²SCAN single point (14 atoms, 36 k-points): 12 s on 4 vCPUs (AMD EPYC).", "Our DFT code, r²SCAN single point (14 atoms, 135 k-points): 10 s on 16 vCPUs (Intel Xeon).", "Our DFT code, r²SCAN single point with band energies, 3 runs (14 atoms, 80 k-points): from 26 s (bands at 10 k-points) to 75 s (bands at 98 k-points) on 4 vCPUs (Intel Xeon), summing to 2.2 min.", "Our DFT code, r²SCAN single point with band energies, 3 runs (14 atoms): from 7 s (64 k-points, bands at 4 k-points) to 15 s (80 k-points, bands at 10 k-points) on 16 vCPUs, summing to 32 s.", "Our DFT code, HSE06 single point with band energies (14 atoms, 40 k-points, bands at 4 k-points): 3.2 min on 32 vCPUs (AMD EPYC).", "Our DFT code, r²SCAN DFPT Γ-point phonons, permittivity and Born charges with their ground state (14 atoms, 135 k-points, 270-point k-mesh for the density and further k-points of its own for the field's response): 5.9 min on 16 vCPUs (AMD EPYC).", "pydefect, finite-size charge corrections, 33 runs: 2 to 3 s each on 4 vCPUs, summing to 70 s.", "Its runs, timed or not, include those on the perfect crystal, and the semilocal search for the defect's structures."]}}